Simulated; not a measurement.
{"formula": "Sr2CoGe2O7", "space_group": "P-42_1m", "property": "surface energy and band edges", "of": {"face": "(1 0 0)", "termination": "half a plane of CoO, with O at 0.67 Å beneath it as cut"}, "method": {"name": "r²SCAN+U (U = 2.3 eV on Co) on a slab", "program": "dft", "known_error": "Magnets with a gap are untested, and on ten faces of other crystals ionisation energies were on average 0.8 eV too low in r²SCAN and 0.4 eV off in HSE06, and up to 1.7 and 1.1 too low. No slab in those tests had a U."}, "notes": ["The slab was started in the crystal's magnetic order, and no other was tried at the face.", "The band edges are the crystal's own, and leave out the face's states in the gap.", "The moments are sizes, for each element's outermost atoms, however deep those lie. Each is within a sphere whose radius is about 0.4 of its atom's shortest bond, so a change in that bond at the face changes the value by that alone.", "The cut leaves half of one plane on each side, and a face that ends in a whole plane can have very different values.", "The cut breaks 11.5 Sr–O (2.58 to 2.86 Å), 4.6 Co–O (1.96 Å) and 2.3 Ge–O (1.79 Å) bonds per nm², for the two new faces together.", "The slab is bare and stoichiometric. A learned potential (PET-OMat) chose its cut and starting positions, from which r²SCAN+U relaxed it, with its middle held. A reconstruction may have been missed.", "The remaining notes are on the crystal's structure and ground state.", "In our tests on oxides, the gap in r²SCAN with a U missed measured ones by 0.5 eV on average, and was about as often too wide as too narrow.", "r²SCAN+U can choose the wrong magnetic order, or give one to a crystal that really has none."], "caution": "Some of these results are doubtful; see the notes after them.", "values": {"surface_energy_J_per_m2": 1.2, "ionisation_energy_eV": 5.12, "electron_affinity_eV": 2.5, "gap_at_face_eV": 2.22, "empty_surface_states_below_conduction_bottom_eV": 0.4, "tensile_surface_stress_averaged_over_directions_N_per_m": 0.1, "outer_atoms_move_out_from_slab_middle_A": {"Co": -0.58, "O": -0.69}, "moment_within_spheres_of_topmost_atoms_μB": {"Co": 2.41}, "their_moment_within_spheres_in_the_crystal_μB": {"Co": 2.5}}, "structure": {"cell": {"a": 8.183, "c": 5.328}, "sites": [["Sr", "4e", 0.1653, 0.6653, 0.4933], ["Co", "2a", 0, 0, 0], ["Ge", "4e", 0.3574, 0.8574, 0.0496], ["O", "2c", 0, 0.5, 0.8181], ["O", "4e", 0.3616, 0.8616, 0.7263], ["O", "8f", 0.0815, 0.1798, 0.7909]], "relaxed_in": "r²SCAN+U (U = 2.3 eV on Co)", "starting_structure": "a measured one from the Crystallography Open Database", "slab": {"atoms": 144, "thickness_A": 24.5, "surface_cell": {"a": 8.18, "b": 10.66, "gamma": 90.0}}}, "ground_state": {"method": "r²SCAN+U", "program": "dft", "energy_above_hull_meV_per_atom": 0, "magnetic_order": "antiferromagnetic"}, "notes_on_the_results": {"notes": ["Relaxing moves O atoms by up to 1.3 Å, so the values are of a face that has rearranged, and may no longer end as it was cut.", "A calculation of the band edges in HSE06 failed.", "In the slab's middle, the orbitals that have a U started from the crystal's own filling. Near its faces they went on from a thinner slab's, which had started from that too. The free atoms were slightly shaken. Some or all of the outer Co ions ended in another filling than the crystal's. The outer ions' other fillings weren't searched, and one may lie lower.", "Another cut of this face gives 1.17 J/m²."]}, "run_times": {"this_property": ["The learned potential PET-OMat, first guess at the structure, which DFT may not use (24 atoms): 11 s on 4 vCPUs (AMD EPYC).", "The learned potential PET-OMat, screening and relaxations of candidate slabs, 4 runs: from 3.7 min (at most 96 atoms, 1 face) to 8.9 min (at most 96 atoms, 9 faces) on 16 vCPUs, summing to 21 min.", "r²SCAN+U relaxation in a fixed cell, 12 runs (spin-polarised): from 40 s (24 atoms, 36 k-points, 5 steps) to 11 min (120 atoms, 4 k-points, cell with vacuum, 7 steps) on 16 vCPUs (AMD EPYC), summing to 56 min.", "r²SCAN+U single point, 15 runs (spin-polarised): from 25 s (24 atoms, 54 k-points) to 5.4 min (120 atoms, 9 k-points, cell with vacuum) on 16 vCPUs (AMD EPYC), summing to 30 min.", "r²SCAN+U single point, 2 runs (24 atoms, spin-polarised): 46 s (36 k-points) and 75 s (40 k-points) on 4 vCPUs (AMD EPYC).", "r²SCAN+U single point with band energies, 4 runs (spin-polarised, cell with vacuum): from 4.7 min (72 atoms, 8 k-points, bands at 22 k-points) to 14 min (144 atoms, 6 k-points, bands at 17 k-points) on 16 vCPUs (AMD EPYC), summing to 34 min.", "r²SCAN+U single point with band energies (24 atoms, 36 k-points, bands at 1 k-point, spin-polarised): 48 s on 4 vCPUs (AMD EPYC).", "HSE06 single point with band energies (24 atoms, 36 k-points, bands at 3 k-points, spin-polarised): 2.2 min on 16 vCPUs (AMD EPYC).", "HSE06 single point, with its SCF unconverged, 2 runs (72 atoms, 4 k-points, spin-polarised, cell with vacuum): 16 to 40 min each on 32 vCPUs (AMD EPYC).", "HSE06 single point, 2 runs (48 atoms, 6 k-points, spin-polarised, cell with vacuum): 2.2 to 2.6 h each on 16 vCPUs (AMD EPYC).", "HSE06 single point, out of memory (96 atoms, 4 k-points, spin-polarised, cell with vacuum): 2.2 min on 32 vCPUs (AMD EPYC).", "Together these used 146 vCPU-hours.", "These runs were for 4 cuts of its faces together."]}}